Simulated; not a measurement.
{"formula": "K2SrCeTe4", "space_group": "P2/m", "property": "refractive index and optical absorption", "method": {"name": "r²SCAN+rVV10 by independent particles, moved to HSE06's gap, without excitons, local fields, phonons or spin–orbit coupling", "program": "dft", "known_error": "In our tests on 54 crystals with direct gaps over 1.2 eV, it missed the refractive index measured below the gap by 3% on average, while Abbe numbers were about a quarter too high, and absorption near the edge was often only half the measured."}, "notes": ["The onsets share the error of HSE06's gap. In our three tests on gaps that end in an empty f level, HSE06 without spin–orbit coupling lay 0 to 1.1 eV above the measured optical gap.", "The remaining notes are on the crystal's structure and ground state.", "r²SCAN leaves the 4f electron of trivalent Ce at the Fermi level, which can make an insulator a metal. A partly filled 4f shell has several states in r²SCAN, and a calculation can end in one that is up to 0.1 eV per atom above the lowest.", "Without spin–orbit coupling, a narrow gap in r²SCAN+rVV10 of a compound of Sb, Te, Hg or Tl can be too wide as well as too narrow.", "With spin–orbit coupling a gap in r²SCAN+rVV10 is usually too narrow, so it needn't be nearer the real one than the gap without."], "caution": "Some of these results are doubtful; see the notes after them.", "structure": {"cell": {"a": 8.055, "b": 4.659, "c": 8.475, "beta": 108.25}, "sites": [["K", "1a", 0, 0, 0], ["K", "1e", 0.5, 0.5, 0], ["Sr", "1f", 0, 0.5, 0.5], ["Ce", "1g", 0.5, 0, 0.5], ["Te", "2m", 0.2608, 0, 0.7191], ["Te", "2n", 0.2786, 0.5, 0.2864]], "relaxed_in": "r²SCAN+rVV10", "starting_structure": "a calculated one from the Alexandria database"}, "values": {"refractive_index_at_long_wavelengths": 2.5, "electronic_permittivity": 6.26, "refractive_index_at_589_nm": 3.03, "refractive_index_at_589_nm_by_polarisation": {"nearly perpendicular to the bc plane": 2.93, "at 8° from c": 2.91, "along b": 3.26}, "birefringence_at_long_wavelengths": 0.262, "birefringence_at_589_nm": 0.347, "abbe_number": null, "onset_of_direct_absorption_at_1_per_μm_eV": 1.6, "onset_above_band_gap_eV": 0.45, "onset_of_direct_absorption_at_10_per_μm_eV": 1.94, "direct_absorption_at_589_nm_per_μm": 24, "efficiency_of_an_ideal_solar_cell_0.5_μm_thick_by_direct_absorption_percent": 20.4}, "ground_state": {"method": "r²SCAN+rVV10", "program": "dft", "energy_above_hull_meV_per_atom": 43, "magnetic_order": "none"}, "notes_on_the_results": {"notes": ["Every transition is moved up by 0.82 eV, which makes the least direct gap 1.41 eV, as in HSE06. The band gap in HSE06 is 1.15 eV, and without phonons nothing is absorbed between the two.", "The transition across r²SCAN+rVV10's least direct gap, at Γ, is forbidden or nearly so: its Kane energy 2|p|²/m is under 0.01 eV. The first transition at that point whose mean Kane energy is 1 eV or more lies 2.21 eV higher.", "Some polarisation reaches 1 per μm at 1.57 eV, and at 1.78 eV all of them do, a spread of 0.21 eV. The first polarisation lies along b and the last at 33° from c, 90° apart.", "Up to 8 eV, the mean ε₂, smoothed by 0.1 eV, has peaks of 5.5 at 2.1 eV, 5.8 at 4.2 eV and 7.4 at 6.4 eV.", "Light of 589 nm lies above the direct gap, so the index there is the real part of a complex one, which we haven't tested and which can change fast with the wavelength. The mean index doesn't rise from 656 nm to 486, where it is 3.22 and 2.37, so it has no Abbe number.", "Sunlight (AM1.5G) offers 42.5 mA/cm² above the band gap of 1.15 eV, of which a film 500 nm thick on a mirror, with no reflection at its front, absorbs 26.3 by direct transitions. With only the radiative loss of a perfect absorber with that gap, a film's efficiency would be 20.4%. That is as uncertain as the absorption near the edge.", "The shift exceeds the gap that it corrects, so the strength of the absorption near the edge is uncertain. If p, d or f levels of Te form a band edge, spin–orbit coupling mixes them, which can brighten a weak or forbidden transition, though not one that parity forbids, and can shrink the spread between polarisations. r²SCAN+rVV10 misplaces the f levels of Ce, so the transitions from or to them are unreliable.", "Spin–orbit coupling, which is left out, narrows the least direct gap by 0.27 eV, and may move the onsets by as much.", "The remaining notes are on the crystal's structure and ground state.", "Its Ce comes out tetravalent, with no moment, which is doubtful in a compound without N, O, F or Cl: in our tests Ce was trivalent in all 30 such compounds that had a gap and a measured structure, though most of their formulas ask for that. So the real crystal, if it exists, may have moments on Ce, and then a narrower gap or none, whatever the method's usual error."]}, "run_times": {"this_property": ["HSE06 single point with band energies (8 atoms, 54 k-points, bands at 7 k-points): 4.2 min on 16 vCPUs (Intel Xeon).", "r²SCAN+rVV10 single point with independent-particle optics (8 atoms, 120 k-points, 60-point k-mesh for the optics, 121 bands, k·p interpolation between the k-points): 81 s on 4 vCPUs (Intel Xeon).", "r²SCAN+rVV10 single point with independent-particle optics (8 atoms, 120 k-points, 1 k-point for the optics, 32 empty bands): 92 s on 4 vCPUs (Intel Xeon).", "Together these used 80 vCPU-minutes."]}}